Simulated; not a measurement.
{"formula": "PdCu4Au3", "space_group": "Pmma", "property": "Bader charges", "method": {"name": "r²SCAN, with Bader's analysis of the density", "program": "our DFT code", "known_error": "In our tests on over 100 crystals, our DFT code's and VASP's mean charges of an element differed by 0.01 e in the median, and by about 0.3 e at most, in perchlorates, where our DFT code's match a calculation with all the electrons."}, "notes": ["Sites are numbered by element in the order of the structure's list, and are given only where an element's atoms differ by 0.05 e or more.", "A Bader charge is not an oxidation state: in a salt it's usually smaller, and in an alloy it also counts how the atoms share the space.", "Our own script averages the atoms' charges, and gives any maximum of the density on a bond between two like atoms of a non-metal or metalloid to those atoms.", "Electrons between the atoms, as in an electride, count as an atom's unless the density has a maximum there.", "The values leave out spin–orbit coupling."], "values": {"mean_charges_e": {"Pd": -0.22, "Cu": 0.33, "Au": -0.37}, "charges_of_unlike_sites_e": {"Au1": -0.39, "Au2": -0.39, "Au3": -0.34}, "mean_basin_volumes_Å3": {"Pd": 15.8, "Cu": 10.9, "Au": 17.9}}, "structure": {"cell": {"a": 8.894, "b": 5.634, "c": 4.528}, "sites": [["Pd", "2a", 0, 0, 0], ["Cu", "4h", 0, 0.2456, 0.5], ["Cu", "4k", 0.25, 0.2452, 0.1029], ["Au", "2b", 0, 0.5, 0], ["Au", "2e", 0.25, 0, 0.5998], ["Au", "2f", 0.25, 0.5, 0.5934]], "relaxed_in": "r²SCAN", "starting_structure": "a calculated one from the Alexandria database"}, "ground_state": {"method": "r²SCAN", "program": "our DFT code", "energy_above_hull_meV_per_atom": 11, "magnetic_order": "none"}, "run_times": {"this_property": ["Our DFT code, r²SCAN single point with Bader charges (16 atoms, 384 k-points): 23 s on 16 vCPUs (AMD EPYC)."]}}